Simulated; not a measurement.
{"material": "amorphous Al₅₉Ti₂₉Hf₁₂ oxide", "nominal_atomic_percent": {"Al": 21.81, "Hf": 4.44, "O": 63.03, "Ti": 10.72}, "how_its_cells_were_made": "The learned potential PET-MAD-S 1.6 cooled 6 melts of about 101 atoms (starting temperature 3000 to 3500 K) at 66 to 77 K/ps, with its pressure corrected to DFT's, to 45% of their starting temperature, and then to 300 K in a few ps. VASP, in r²SCAN+rVV10 without spin, then relaxed each glass's atoms and volume at 0 K. Springs kept the hot anions from pairing. So fast a quench leaves more disorder than a real glass has, and the composition may really crystallise or unmix.", "cells": 6, "density": {"method": "The volume that VASP's r²SCAN+rVV10 gave after the learned potential's quench.", "known_error": "It was 4% from the measured density (root mean square) in 45 oxide glasses and dense films.", "g_per_cm3": 4.36}, "thermal_conductivity": {"method": "Calculated by the harmonic theory of Allen and Feldman, in r²SCAN+rVV10 without spin, by our plane-wave PAW DFT code. That relaxed each cell's atoms again at its volume, to 0.003 eV/Å, and found its force constants by perturbation theory, at 500 eV and Γ. They were interpolated to 4×4×4 wavevectors, with the long-ranged forces of the Born charges. A mode's diffusivity sums its couplings to the others by the heat flux, and we gave that sum's delta function a Gaussian's standard deviation of 1.3 to 1.4 meV, which is four spacings of the lower half of the modes. The modes have Bose–Einstein statistics, and the structure is frozen at every temperature. Anharmonicity, the long free paths of sound waves, any electrons' heat and a film's interfaces are left out.", "known_error": "It usually reads low, and it failed its check on films. For about 55 bulk oxide glasses at room temperature, it gave a median 0.8 of the measured value, and 0.65 to 1.1 for eight in ten. About a quarter of those were measured as diffusivities, which we multiplied by our own heat capacities. For 19 oxide and nitride films the median was 0.8 too, but that range was 0.5 to 1.6, and it predicted the changes between one laboratory's films no better than assuming none. In–Zn and In–Ga–Zn oxides read 0.45 to 0.75, and no oxide of Hf or Zr could be checked. Other temperatures are nearly unchecked, and the cold values can be much lower still, as Si₃N₄'s was at 100 K.", "numerical_tests": "In tests on three to fourteen oxide cells each, other k-points, a higher cutoff or HSE06 moved the value at 300 K by under 2%. Twice the atoms moved Al₂O₃'s by 2%, and SiO₂'s by −1 ± 8%. VASP's force constants, with our own sum, agreed within 3% in two cells.", "cautions": ["Some of these results are doubtful; see the notes after them."], "at_300_k_w_per_m_k": 1.21, "its_standard_error_over_the_cells": 0.01, "by_cell_at_300_k_w_per_m_k": {"1": 1.23, "2": 1.19, "3": 1.24, "4": 1.25, "5": 1.2, "6": 1.17}, "thermal_diffusivity_at_300_k_mm2_per_s": 0.475, "by_temperature_w_per_m_k": {"100 K": 0.481, "150 K": 0.745, "200 K": 0.95, "250 K": 1.1, "300 K": 1.21, "400 K": 1.36, "500 K": 1.44, "600 K": 1.49}, "notes_on_the_results": {"cautions": ["In cells 4 and 6, some interpolated modes away from Γ are imaginary, and are left out."]}}, "minimum_thermal_conductivity": {"method": "Cahill and Pohl's formula, for comparison, with the speeds of sound from Voigt's averages of VASP's r²SCAN+rVV10 elastic constants. For those a learned potential proposed how the ions follow a strain.", "known_error": "For about 75 oxides and nitrides, the value at 300 K was a median 1.0 times the measured one, and 0.7 to 1.6 for eight in ten. Such cells' Young's moduli average about a fifth under the measured ones, so the speeds are probably a tenth low.", "longitudinal_and_transverse_speeds_km_per_s": [6.53, 3.45], "at_300_k_w_per_m_k": 1.2, "at_high_temperature_w_per_m_k": 1.5}, "thermodynamics": {"method": "Our harmonic sums over the same r²SCAN+rVV10 modes of our DFT code, at constant volume.", "known_error": "They weren't checked against measurements. They leave out anharmonicity, expansion, the glass transition and the configurational entropy.", "heat_capacity_j_per_g_k": {"100 K": 0.19, "150 K": 0.318, "200 K": 0.429, "250 K": 0.518, "300 K": 0.586, "400 K": 0.678, "500 K": 0.733, "600 K": 0.767}, "vibrational_entropy_at_300_k_j_per_k_and_mole_of_atoms": 15.2, "zero_point_energy_mev_per_atom": 83.1}, "vibrations": {"method": "Our sums over the same harmonic r²SCAN+rVV10 modes and Allen–Feldman diffusivities of our DFT code, with the cells pooled. A participation ratio is 1 where all atoms share a mode's energy equally.", "known_error": "They weren't checked against measurements. In four cells of various glasses, VASP's wavenumbers agreed within about 5 cm⁻¹ (root mean square). So small a cell describes the lowest band poorly, and overstates a localised mode's participation ratio.", "columns": ["per cent of the modes", "their mean diffusivity in mm²/s", "per cent of the conductivity at 300 K", "their mean participation ratio at Γ", "per cent of the infrared intensity at Γ, by the Born charges of every cell"], "by_wavenumber_per_cm": {"0 to 100": [4.3, 0.823, 10.9, 0.17, 0.6], "100 to 200": [12.5, 0.55, 20.3, 0.37, 3.0], "200 to 300": [15.5, 0.53, 22.4, 0.47, 7.4], "300 to 400": [14.7, 0.487, 17.6, 0.48, 13.4], "400 to 500": [13.3, 0.424, 12.0, 0.43, 17.6], "500 to 600": [12.2, 0.357, 7.8, 0.4, 18.9], "600 to 700": [10.0, 0.293, 4.3, 0.33, 17.5], "700 to 800": [8.4, 0.275, 2.7, 0.27, 11.6], "800 to 900": [6.4, 0.284, 1.7, 0.21, 6.9], "900 to 1000": [2.6, 0.236, 0.4, 0.09, 2.9], "1000 to 1100": [0.1, 0.093, 0.0, 0.05, 0.1]}}, "dielectric_response": {"method": "Perturbation theory in r²SCAN+rVV10 by our DFT code, on a shifted 2×2×2 mesh, with the ions' part from the harmonic modes at Γ. One soft mode can dominate that part in a cell, so these are medians over every cell.", "known_error": "These weren't themselves checked against measurements. In 356 oxide cells both constants were a median 2% above those of a method in VASP, whose static constant erred by about 25% against measured oxides. That one was 1.6 to 1.8 times too high for five of nine films with much La or Zr, and only 0.4 to 0.6 of the four highest measured constants, those of Nb₂O₅, SrTa₂O₆, LaLuO₃ and a bismuth borate.", "electronic_dielectric_constant": 3.77, "static_dielectric_constant": 15.0, "mean_born_charges_e": {"Al": 3.05, "Hf": 4.9, "O": -2.14, "Ti": 4.35}}, "run_times": ["r²SCAN+rVV10 relaxation, perturbation theory with a field and Allen–Feldman sums in our DFT code, 6 runs (100 to 103 atoms): 390 to 552 s each on 16 vCPUs (AMD EPYC)."]}